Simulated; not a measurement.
{"formula": "CdSiP2", "space_group": "I-42d", "property": "vacancy", "of": {"defect": "Si vacancy", "ends_as": "P on Si's site beside a vacancy of P", "charge": 0}, "method": {"name": "r²SCAN supercell, relaxed in a fixed cell", "program": "dft", "known_error": "In 25 pure metals the vacancy's energy was 0.3 eV from the measured one on average and up to 1.1 eV off, and five vacancies other than O's in compounds with a gap were 0.2 to 1.1 eV too low; no alloy or metallic compound was checked, and of magnetic compounds only two oxides, whose O vacancies were 0.3 and 0.9 eV too high."}, "notes": ["It is in a supercell of 64 atoms that repeats every 11.4 Å.", "In the compound the chemical potential of Si is at most its element's, and wherever it is lower, the vacancy costs less by as much.", "Only the neutral defect was calculated, though in a crystal with a gap a charged one may cost less.", "The remaining notes are on the crystal's structure and ground state.", "The gap in r²SCAN is typically 20 to 30% too narrow, by our tests."], "caution": "Some of these results are doubtful; see the notes after them.", "values": {"formation_energy_with_its_atom_put_in_its_element_eV": 2.79, "element_as": "Si (space group Fd-3m)", "change_of_net_moment_muB": 0.0}, "structure": {"cell": {"a": 5.694, "c": 10.482}, "sites": [["Cd", "4a", 0, 0, 0], ["Si", "4b", 0, 0, 0.5], ["P", "8d", 0.2962, 0.25, 0.125]], "relaxed_in": "r²SCAN", "starting_structure": "a calculated one from the Open Quantum Materials Database"}, "ground_state": {"method": "r²SCAN", "program": "dft", "energy_above_hull_meV_per_atom": 0, "magnetic_order": "none"}, "notes_on_the_results": {"notes": ["With no atom moved, it would take 5.44 eV in a run without spin, and perhaps far less with spin.", "Relaxing moves the nearest atoms: 4 P by between 2.13 Å inwards and 0.06 Å outwards. One P atom moves into the empty site and leaves its own, so the defect is an antisite beside a vacancy of P. The distances that shorten by 0.4 Å or more, to under 3.6 Å, are 3 P–P from 3.68 to 2.23 Å and 1 Cd–Si from 3.87 to 2.84 Å.", "The crystal's gap in r²SCAN is 1.61 eV, and the vacancy leaves no level deep in it, and no free electrons or holes. Its filled levels lie up to about 0.1 eV above the valence band.", "A learned potential (PET-OMat) gave DFT its first guess. It also pushed the atoms around this vacancy to look for other minima, and the lowest that it reached in that way led DFT to the form that counts. Such a search can miss a still lower one. Four further starting structures for DFT had a new bond or two between the vacancy's anions. Those gave no clearly lower form. Also relaxed: the same site from the undistorted crystal, 1.42 eV higher (its largest move is P's 0.68 Å and its shortest new contact is P–P at 2.32 Å)."]}, "run_times": {"this_property": ["The learned potential PET-OMat, relaxations of a supercell with a vacancy (63 atoms, 1 defect position): 44 s on 16 vCPUs (AMD EPYC).", "r²SCAN relaxation in a fixed cell, 7 runs (9 k-points): from 37 s (63 atoms, 5 steps) to 2.1 min (63 atoms, 14 steps) on 16 vCPUs (AMD EPYC), summing to 7.5 min.", "r²SCAN single point, 14 runs (63 atoms): from 16 s (9 k-points) to 79 s (9 k-points, spin-polarised) on 16 vCPUs (AMD EPYC), summing to 10 min.", "r²SCAN single point, 2 runs (8 atoms): 7 s (72 k-points) and 8 s (128 k-points) on 4 vCPUs (AMD EPYC).", "Together these used 5.0 vCPU-hours.", "Its runs, timed or not, include those on the perfect crystal, but not any shared ones behind its element's energy."]}}